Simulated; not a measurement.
{"formula": "YNbON2", "space_group": "Pmc2_1", "property": "effective masses", "method": {"name": "r²SCAN without spin–orbit coupling or phonons, as the bare bands' conductivity masses, averaged over each edge's carriers at 300 K", "program": "The DFT code and BoltzTraP2 26.3.1", "known_error": "In our tests against HSE06 with spin–orbit coupling, r²SCAN's mean masses were 8% off for the electrons of 12 semiconductors and 13% off for the holes of nine, which were mostly too light."}, "notes": ["A carrier's mass is the harmonic mean over directions.", "The distance to the next band is the least at one k-point, among the states within 0.1 eV of the edge.", "Coordinates of k are in the reciprocal axes of the conventional cell.", "The remaining notes are on the crystal's structure and ground state.", "The gap in r²SCAN is typically 20 to 30% too narrow, by our tests."], "structure": {"cell": {"a": 3.638, "b": 6.181, "c": 5.799}, "sites": [["Y", "2a", 0, 0.1532, 0], ["Nb", "2b", 0.5, 0.3225, 0.4561], ["O", "2b", 0.5, 0.0998, 0.7196], ["N", "2a", 0, 0.2108, 0.3944], ["N", "2b", 0.5, 0.4032, 0.0999]], "relaxed_in": "r²SCAN", "starting_structure": "a calculated one from the Open Quantum Materials Database"}, "values": {"electron_mass_mₑ": 1.2, "electron_masses_by_direction_mₑ": {"along c": 0.68, "along a": 1.0, "along b": 9.7}, "electron_density_of_states_mass_mₑ": 3.0, "effective_density_of_conduction_states_at_300_K_per_cm3": 1.3e+20, "conduction_bottom_at": "near k = (0.14, 0.45, 0)", "distance_to_the_next_conduction_band_eV": 0.41, "hole_mass_mₑ": 1.2, "hole_masses_by_direction_mₑ": {"along a": 0.95, "along b": 1.3, "along c": 1.4}, "hole_density_of_states_mass_mₑ": 2.4, "effective_density_of_valence_states_at_300_K_per_cm3": 9.6e+19, "valence_top_at": "zone-boundary point k = (0.5, 0.5, 0.5)", "distance_to_the_next_valence_band_eV": 0.0}, "ground_state": {"method": "r²SCAN", "program": "dft", "energy_above_hull_meV_per_atom": 64, "magnetic_order": "none"}, "notes_on_the_results": {"notes": ["Two bands meet at the valence top, to within 5 meV."]}, "run_times": {"this_property": ["r²SCAN single point with band energies, 3 runs (10 atoms, 72 k-points): from 10 s (bands at 2 k-points) to 27 s (bands at 81 k-points) on 4 vCPUs (Intel Xeon), summing to 52 s.", "r²SCAN single point with band energies, 4 runs (10 atoms, 72 k-points): from 10 s (bands at 276 k-points) to 14 s (bands at 320 k-points) on 16 vCPUs (Intel Xeon), summing to 47 s.", "BoltzTraP2, band interpolation and Boltzmann transport (10 atoms, 4 bands, 667 irreducible k-points): 32 s on 4 vCPUs (AMD EPYC).", "Together these used 18 vCPU-minutes."]}}